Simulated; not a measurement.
{"title": "Diffusion of Ta through hexagonal MoC, by Mo vacancies", "series": ["Guests in hexagonal MoC, on the Mo site", "Ta in conducting carbides, on a metal's site"], "method": "Plane-wave PAW DFT in our DFT code, in a neutral periodic cell of the ideal crystal, of fixed size, at 0 K, with no zero-point energy or spin–orbit coupling. The learned potential PET-OMat-S 1.0 proposed starting structures, and gives none of the values. r²SCAN relaxed them with quicker settings: a 2×2×2 k-mesh, a smearing of 0.2 eV, coarser grids, larger cores for a host's late metals, and plane waves that fade out around 390 eV. r²SCAN's energies are single points at those structures, on a 6×6×6 mesh (interpolated from a coarser one) with that cutoff at 450 eV and a search for lower electronic and magnetic states, and are extrapolated from a smearing of 0.1 eV to none. PBEsol, RPBE and optB86b-vdW gave single points on the coarse mesh, with spin only where r²SCAN has moments and with those structures stretched to each one's own lattice, and take r²SCAN's correction for the mesh. Tantalum has 13 valence electrons.", "search": "The potential found 26 forms and tried 116 paths between them. r²SCAN then made 16 relaxations, screened the saddles that could matter by single points, and made 12 climbing-image elastic bands, from bent starts. No saddle's vibrations were calculated. The search allows one vacancy, within 5.1 Å of the guest, and at most one host atom on a wrong site, so it leaves out clusters of vacancies. This is diffusion through the perfect lattice, while in a real film grain boundaries are often much faster.", "definitions": "The migration barrier is the highest saddle of the lowest path found on which the guest can travel without end, over the defect's lowest form. The pair has to travel as a whole, so the vacancy must also get round the guest, or leave it and come back. A binding energy is positive where the two attract. The activation energies are the highest saddle over the lone guest on its site, with and without the cost of making the vacancy, and hold at low temperature while few guests are paired. But where a vacancy costs less than the binding energy, most guests on these sites are paired in equilibrium, so the one with equilibrium vacancies counts from the pair, and equals the migration barrier. Clusters aren't allowed for. A guest that prefers another sort of site has to pay that difference too. A removed host atom goes to a reservoir at either of two limits. Each is where the host meets that pure element (body-centred cubic Mo; diamond) or, if that comes first, where the other element's vacancies cost nothing. Each method has its own limits, which are named as in r²SCAN. These are outer bounds, which ignore antisites, the host's other compounds and any that the guest would form. A relaxation volume is by how much the defect would swell the crystal at a fixed shape (which the bulk modulus also assumes), and directions are on the conventional cell's three axes.", "known_errors": "Against measurements, the main method's activation energies with equilibrium vacancies, taken at a pure element's chemical potential or midway between the two and not at these records' narrower limits, were 51% off on average (2.25 eV, and at worst 101% too high, for Mo in MoSi₂) for 10 cases in TiC, ZrC, NbC, NiAl, MoSi₂, TiSi₂, CoSi₂ and TiN, and 9 were too high. That misses our mark for the values. The other functionals erred alike. The cell's size and the search's limits explain a part. The rest, which wasn't tested, is probably that real samples are off stoichiometry, and diffuse by clusters of defects or along boundaries. So diffusion in a real film may be many decades faster. The barrier wasn't checked apart from the other terms. In tests, a final mesh 1.6 times as dense moved 9 barriers by 0.01 eV on average (0.4% of their size, and 0.03 eV at most), and 21 vacancies' formation energies by 0.03 eV on average (1.4% of their size, and 0.13 eV at most). Cells of twice the size moved 14 barriers by 0.09 eV on average (3.0% of their size, and 0.39 eV at most), and 12 vacancies' formation energies by 0.07 eV on average (2.3% of their size, and 0.29 eV at most). VASP in our DFT code's place moved 7 barriers by 0.01 eV on average (0.3% of their size, and 0.02 eV at most), and 4 vacancies' formation energies by 0.01 eV on average (0.3% of their size, and 0.02 eV at most). The search can miss a lower path or form. Of 53 routes that a test searched again, twice as hard and with other potentials, 4 ended with a saddle or a resting form over 0.1 eV lower, and 2 with one that much higher, by up to 23% of the barrier. Binding energies are less sure in proportion. The denser mesh moved 7 of them by 0.03 eV on average (9% of their size, and 0.06 eV at most), and the larger cells moved 10 by 0.04 eV (10%, and 0.14 eV at most).", "host": {"name": "hexagonal MoC", "structure": "WC type", "space_group": "P-6m2 (187)", "r²SCAN lattice constants, Å": [2.912, 2.912, 2.817], "r²SCAN bulk modulus, GPa": 365, "supercell": "128 sites, at least 11.27 Å from their images", "formation energy, eV per atom": {"r²SCAN": -0.21, "PBEsol": -0.23, "RPBE": -0.18, "optB86b-vdW": -0.23}, "r²SCAN mean Bader charges, e": {"Mo": 1.34, "C": -1.34}, "r²SCAN chemical potentials, in eV from the pure elements'": {"Mo-rich": {"Mo": 0.0, "C": -0.43}, "C-rich": {"Mo": -0.43, "C": 0.0}}}, "values": {"migration barrier, eV": {"r²SCAN": 3.05, "PBEsol": 3.2, "RPBE": 2.97, "optB86b-vdW": 3.11}, "vacancy's formation energy, eV": {"against pure Mo": {"r²SCAN": 5.99, "PBEsol": 6.28, "RPBE": 5.59, "optB86b-vdW": 6.09}, "Mo-rich": {"r²SCAN": 5.99, "PBEsol": 6.28, "RPBE": 5.59, "optB86b-vdW": 6.09}, "C-rich": {"r²SCAN": 5.56, "PBEsol": 5.83, "RPBE": 5.22, "optB86b-vdW": 5.64}}, "activation energy with equilibrium vacancies, eV": {"Mo-rich": {"r²SCAN": 8.81, "PBEsol": 9.27, "RPBE": 8.34, "optB86b-vdW": 8.99}, "C-rich": {"r²SCAN": 8.38, "PBEsol": 8.82, "RPBE": 7.98, "optB86b-vdW": 8.54}}, "binding energy of the lowest pair, eV": {"r²SCAN": 0.23, "PBEsol": 0.22, "RPBE": 0.22, "optB86b-vdW": 0.21}, "activation energy at a fixed concentration of vacancies, eV": {"r²SCAN": 2.82, "PBEsol": 2.99, "RPBE": 2.76, "optB86b-vdW": 2.9}, "r²SCAN binding energy of a pair 5.04 Å apart, partly with the quicker settings, eV": 0.03, "the path's highest hop that moves the guest": {"in which": "the guest moves 2.82 Å", "its top over the lowest pair, eV": {"r²SCAN": 2.59, "PBEsol": 2.69, "RPBE": 2.53, "optB86b-vdW": 2.64}}, "directions": "That barrier is for travel within the (0 0 1) plane or any equivalent. A vacancy that goes further than 5.1 Å from the guest wasn't tried, and might open more directions at that barrier.", "migration barrier in all three dimensions (an upper bound), eV": {"r²SCAN": 3.25, "PBEsol": 3.33, "RPBE": 3.11, "optB86b-vdW": 3.24}, "agreement": "r²SCAN, PBEsol, RPBE and optB86b-vdW put the migration barrier from 2.97 to 3.20 eV, a spread of 8% of r²SCAN's value."}, "rates": {"about": "Each is log₁₀ of a rate in s⁻¹, as ν exp(−E/kT) with that functional's energy. ν is 4.4 THz, the frequency in a sine-shaped well of the limiting hop's r²SCAN height, length and mass. That leaves out the entropy and the number of equivalent hops, which can add two or more decades, and an error of 0.1 eV is 0.75 decades at 400 °C.", "one pair's passages over the highest saddle": {"100 °C": {"r²SCAN": -28.6, "PBEsol": -30.6, "RPBE": -27.5, "optB86b-vdW": -29.4}, "400 °C": {"r²SCAN": -10.2, "PBEsol": -11.3, "RPBE": -9.6, "optB86b-vdW": -10.7}, "800 °C": {"r²SCAN": -1.7, "PBEsol": -2.4, "RPBE": -1.3, "optB86b-vdW": -2.0}}}, "the lowest form, in r²SCAN": {"form": "The guest is on a site of Mo, 0.05 Å from its centre. Empty site: Mo (2.9 Å from the guest).", "guest's nearest atoms' distances, Å": {"C": [2.19, 2.19, 2.23, 2.23, 2.24, 2.24], "Mo": [2.82, 2.82]}, "guest's Bader charge, e": 1.89, "guest's Bader volume, Å³": 11.0, "guest's moment, μB": 0.0, "relaxation volume, Å³": 0.0, "atoms around the guest (x y z from it, Å)": "C 1.44 -0.71 -1.49; C 1.44 -0.71 1.49; C -0.05 1.71 1.43; C -0.05 1.71 -1.43; C -1.52 -0.83 1.42; C -1.52 -0.83 -1.42; Mo -0.04 0.03 -2.82; Mo -0.04 0.03 2.82; Mo 2.85 0.02 0.00; Mo 1.42 2.55 0.00; Mo -1.50 -2.53 0.00; Mo -1.51 2.56 0.00; Mo -2.97 0.03 0.00"}, "the highest saddle, in r²SCAN": {"on a hop in which": "an atom of Mo moves 2.85 Å", "that atom's nearest atoms' distances, Å": {"C": [1.95, 1.96, 2.44, 2.44, 2.46, 2.47], "Mo": [2.45]}, "guest's nearest atoms' distances, Å": {"C": [2.19, 2.19, 2.23, 2.23, 2.24, 2.24], "Mo": [2.83, 2.83]}, "guest's Bader charge, e": 1.89, "guest's Bader volume, Å³": 10.9, "guest's moment, μB": 0.0, "relaxation volume, Å³": 2.5, "atoms around the guest (x y z from it, Å)": "C -1.44 -0.68 -1.50; C -1.44 -0.68 1.50; C 0.04 1.71 -1.43; C 0.04 1.71 1.43; C 1.53 -0.80 -1.42; C 1.54 -0.80 1.42; Mo 0.04 0.05 2.83; Mo 0.04 0.05 -2.83; Mo -2.86 0.04 0.00; Mo 1.56 -2.47 0.00; Mo -1.42 2.56 0.00; Mo 1.48 2.53 0.00; Mo 2.98 0.05 0.00"}, "path": {"about": "Energies here are r²SCAN's with the quicker settings, over form A, which is the lowest with the final ones. These hops can be repeated without end, and each round advances the guest by 2.52 Å along [1 -1 0] on average.", "forms": {"A": {"energy, eV": 0.0, "form": "The guest is on a site of Mo, 0.05 Å from its centre. Empty site: Mo (2.9 Å from the guest)."}, "B": {"energy, eV": 0.2, "form": "The guest is on a site of Mo, 0.0 Å from its centre. Empty site: Mo (5.0 Å from the guest)."}}, "hops": [{"from": "A", "to": "B", "in which": "an atom of Mo moves 2.85 Å", "top, eV": 3.07}, {"from": "B", "to": "A", "in which": "an atom of Mo moves 2.85 Å", "top, eV": 3.07}, {"from": "A", "to": "A", "in which": "an atom of Mo moves 2.88 Å", "top, eV": 3.05}, {"from": "A", "to": "A", "in which": "the guest moves 2.82 Å", "top, eV": 2.59}]}, "run_times": ["r²SCAN relaxation of the perfect supercell, in our DFT code (128 atoms): 54 s on 16 vCPUs (AMD EPYC).", "r²SCAN single points at the full cutoff, on the fine mesh with a search for lower electronic states, and on the coarse mesh, in our DFT code, 2 runs (127 to 128 atoms): 450 to 935 s each on 16 vCPUs (AMD EPYC, Intel Xeon).", "single points in PBEsol, RPBE, optB86b-vdW, in our DFT code, 2 runs (127 to 128 atoms): 96 to 112 s each on 8 vCPUs (AMD EPYC).", "relaxations of a reference crystal or molecule in each functional, in our DFT code, 8 runs (1 to 8 atoms): 5 to 15 s each on 8 vCPUs (AMD EPYC).", "a search for forms and paths with the learned potential PET-OMat-S 1.0, which only proposes structures (127 atoms): 1,191 s on 8 vCPUs (AMD EPYC).", "a stretch of the search for the lowest path, which is many r²SCAN relaxations and elastic bands, in our DFT code (127 atoms): 204 s on one H100.", "r²SCAN single points at the full cutoff, on the fine mesh with a search for lower electronic states, and on the coarse mesh, in our DFT code, 7 runs (127 to 128 atoms): 28 to 38 s each on one H100.", "single points in PBEsol, RPBE, optB86b-vdW, in our DFT code, 2 runs (127 to 128 atoms): 11 to 33 s each on one H100.", "a search for single sites' forms with the learned potential PET-OMat-S 1.0, which only proposes structures, 2 runs (127 to 128 atoms): 38 to 419 s each on 4 vCPUs (AMD EPYC, Intel Xeon).", "r²SCAN relaxations of one site, in our DFT code, 2 runs (127 to 128 atoms): 229 to 503 s each on 8 vCPUs (AMD EPYC, AMD EPYC 9755)."]}